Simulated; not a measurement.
{"formula": "KNaTeF6", "space_group": "P312", "property": "orbital make-up of the electronic states", "method": {"name": "r²SCAN, with Löwdin's projections of the states", "program": "our DFT code", "known_error": "In our tests on 61 crystals, our DFT code and VASP agreed within 0.05 eV on a centre and 1 point on a share nine times in ten, but another choice of orbitals often changes a share by 10 to 60% of itself, and typically moves a centre by 0.1 eV, or by 0.3 for an early metal's d and 0.7 for a metal's p."}, "notes": ["Our DFT code projects the states on free atoms' orbitals, made orthogonal by Löwdin's method, and our own script averages over energy, so counts and shares are approximate.", "A shell's centre is the mean energy of the middle 80% of its filled states, over all its element's atoms, and its marks are the means around their 10% and 90% points. Its count includes its share of the bonds, so a formally empty shell has one too.", "What a shell has below the lowest energy that is counted, as in the 2s bands of N, O and F, is left out, so its count can be short.", "Energies are from the valence-band top, and states are counted down to −12 eV, or −17 for K 3p and Te 5s. A shell may have gaps between its marks, so its centre is a mean and needn't be a level. Weight in a distant band can pull a mark far out, and the centre too.", "The shares of the highest filled and the lowest empty state are means over any states that are degenerate with them. Those within 0.3 eV can differ, since a flatter band nearby can outweigh that state.", "The rest of the states lies in shells that aren't named, such as most elements' outer s, or in no orbital, as between the atoms. Most metals' empty p shells aren't projected on, so their neighbours' counts and shares take in part of that weight.", "These states are calculated without spin–orbit coupling, which would split Te 5p.", "The remaining notes are on the crystal's structure and ground state.", "The gap of a halide in r²SCAN is typically 25 to 35% too narrow, by our tests.", "With spin–orbit coupling a gap in r²SCAN is usually too narrow, so it needn't be nearer the real one than the gap without."], "structure": {"cell": {"a": 5.898, "c": 5.419}, "sites": [["K", "1a", 0, 0, 0], ["Na", "1d", "1/3", "2/3", 0.5], ["Te", "1f", "2/3", "1/3", 0.5], ["F", "6l", 0.381, 0.0277, 0.7097]], "relaxed_in": "r²SCAN", "starting_structure": "a calculated one from the Alexandria database"}, "values": {"filled_shells": {"K 3p": {"electrons_per_atom": 6.0, "centre_eV": -11.29, "lower_mark_eV": -11.4, "upper_mark_eV": -11.1}, "Te 5s": {"electrons_per_atom": 1.8, "centre_eV": -7.88, "lower_mark_eV": -11.2, "upper_mark_eV": 0.0}, "Te 5p": {"electrons_per_atom": 1.4, "centre_eV": -5.84, "lower_mark_eV": -5.9, "upper_mark_eV": -5.7}, "F 2p": {"electrons_per_atom": 5.7, "centre_eV": -3.62, "lower_mark_eV": -5.6, "upper_mark_eV": -2.6}}, "shares_within_0.3_eV_of_the_valence_band_top_percent": {"F 2p": 68, "Te 5s": 28, "the rest": 4}, "shares_within_0.3_eV_of_the_conduction_band_bottom_percent": {"Te 5p": 61, "F 2p": 23, "the rest": 16}, "shares_of_the_highest_filled_state_percent": {"F 2p": 68, "Te 5s": 30, "the rest": 2}, "shares_of_the_lowest_empty_state_percent": {"Te 5p": 57, "F 2p": 21, "the rest": 22}}, "ground_state": {"method": "r²SCAN", "program": "our DFT code", "energy_above_hull_meV_per_atom": 97, "magnetic_order": "none"}, "notes_on_the_results": {"notes": ["The highest energy at which K 3p holds most of the states is −11.20 eV, and the next band begins 0.25 eV above that."]}, "run_times": {"this_property": ["Our DFT code, r²SCAN single point with density of states (9 atoms, 5×5×5 k-mesh, 1,210-point k-mesh for the density of states): 11 s on 16 vCPUs (Intel Xeon)."]}}